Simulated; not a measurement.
{"formula": "MnCo3As4", "space_group": "P2/m", "property": "electric field gradients and quadrupole couplings", "method": {"name": "r²SCAN", "program": "dft", "known_error": "In our tests on 74 crystals, none a known magnet or with a U, 83 quadrupole couplings lay typically 10% from the measured ones, but small ones can be far off, and in four salts with nearly degenerate d orbitals Fe's Mössbauer splittings were mostly 1.6 to 3 times too large."}, "notes": ["The gradients are for atoms at rest. Vzz is the tensor's principal value of largest size. A coupling is the size of eQVzz/h, for the isotope's tabulated quadrupole moment Q (Stone, IAEA, INDC(NDS)-0833, 2021). A site's number counts its element's sites in the structure's order.", "The gradients are those of the magnetic state, whose order, uneven filling of the orbitals or slight distortion can give a site a gradient or an asymmetry that the structure's symmetry forbids. Where it makes a site's atoms differ, the largest is given. An NQR line leaves out the hyperfine field of that order, which would split it.", "The remaining notes are on the crystal's structure and ground state.", "r²SCAN puts the magnetic metals Cr, Fe and Co too low in energy beside many of their compounds, so one that has been made can seem unstable, most of all where that element is among its competing phases.", "r²SCAN can give a metal moments that are too large, or that the real one lacks, and can choose the wrong order."], "caution": "Some of these results are doubtful; see the notes after them.", "values": {"sites": {"Mn": {"Vzz_1e21_V_per_m2": -4.81, "asymmetry": 0.2, "isotope": "55Mn", "quadrupole_coupling_size_MHz": 38.3, "highest_NQR_line_MHz": 11.4}, "Co1": {"Vzz_1e21_V_per_m2": 1.19, "asymmetry": 0.92, "isotope": "59Co", "quadrupole_coupling_size_MHz": 12.1, "highest_NQR_line_MHz": 2.36}, "Co2": {"Vzz_1e21_V_per_m2": 3.57, "asymmetry": 0.6, "isotope": "59Co", "quadrupole_coupling_size_MHz": 36.3, "highest_NQR_line_MHz": 7.48}, "Co3": {"Vzz_1e21_V_per_m2": -1.23, "asymmetry": 0.67, "isotope": "59Co", "quadrupole_coupling_size_MHz": 12.5, "highest_NQR_line_MHz": 2.55}, "As1": {"Vzz_1e21_V_per_m2": 5.82, "asymmetry": 0.44, "Vzz_axis": "at 67° to its shortest bond (to Co)", "isotope": "75As", "quadrupole_coupling_size_MHz": 43.8, "highest_NQR_line_MHz": 22.6}, "As2": {"Vzz_1e21_V_per_m2": 5.18, "asymmetry": 0.12, "Vzz_axis": "at 82° to its shortest bond (to Co)", "isotope": "75As", "quadrupole_coupling_size_MHz": 38.9, "highest_NQR_line_MHz": 19.5}}}, "structure": {"cell": {"a": 5.144, "b": 3.639, "c": 6.24, "beta": 90.21}, "sites": [["Mn", "1a", 0, 0, 0], ["Co", "1d", 0.5, 0, 0], ["Co", "1f", 0, 0.5, 0.5], ["Co", "1h", 0.5, 0.5, 0.5], ["As", "2m", 0.2652, 0, 0.6546], ["As", "2n", 0.2784, 0.5, 0.1724]], "relaxed_in": "r²SCAN", "starting_structure": "a calculated one from the Open Quantum Materials Database"}, "ground_state": {"method": "r²SCAN", "program": "dft", "energy_above_hull_meV_per_atom": 62, "magnetic_order": "ferromagnetic"}, "notes_on_the_results": {"notes": ["By Löwdin's projections, As1's p orbital along the axis of Vzz holds 1.19 electrons, and the two across it 1.25 each on average; As2's p orbital along the axis of Vzz holds 1.23 electrons, and the two across it 1.27 each on average. These counts move charge from anions to cations, so they compare only between sites with like neighbours, and to about 0.03 electron. In our tests an imbalance of under 0.2 electron followed the gradient poorly.", "At Mn, Co1, Co2 and Co3, a coarser mesh of k-points may change the gradient by up to a quarter, or by 0.04 × 10²¹ V/m² where it is small.", "Where the asymmetry is near 1, Vzz's sign and axis say little.", "The remaining notes are on the crystal's structure and ground state.", "The crystal's relaxation moved far from the starting structure.", "The crystal's relaxation began in space group Pm with 8 atoms in the primitive cell, and ended within 0.03 Å of the higher symmetry of space group P2/m."]}, "run_times": {"this_property": ["r²SCAN single point with electric field gradients, 2 runs (8 atoms, spin-polarised): 3.3 min (1,540 k-points) and 5.2 min (3,168 k-points) on 16 vCPUs (AMD EPYC).", "r²SCAN single point (8 atoms, 720 k-points, spin-polarised): 2.1 min on 16 vCPUs (AMD EPYC).", "Together these used 2.8 vCPU-hours."]}}